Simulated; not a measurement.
{"formula": "HfB2O5", "space_group": "P2_1/c", "property": "relaxed structure and ground state", "method": {"name": "r²SCAN", "program": "VASP 6.6.1", "in_general": "The crystal is relaxed with density functional theory in VASP, a plane-wave PAW code, using r²SCAN, a meta-GGA functional, with spin. DFT starts from a learned potential's guess (PET-MAD or PET-OMat) where that lies near the starting structure, and from the starting structure too where the guess goes far. A few collinear magnetic orders are tried wherever a moment survives, and the relaxation keeps the starting symmetry unless such an order lowers it. All this is at 0 K, for perfectly ordered crystals, without zero-point energy, spin–orbit coupling, a Hubbard U or long-range dispersion forces. VASP gives the energies, forces and stresses, and our own optimiser moves the atoms and the cell, with the stress corrected for the finite cutoff.", "caveats": ["In tests, the formation energies of hafnium's oxides and nitrides differed by up to 0.07 eV per atom between programs that used the same functional."]}, "values": {"volume_Å3_per_atom": 8.46, "density_g_per_cm3": 6.87, "formation_energy_eV_per_atom": -3.042, "cohesive_energy_eV_per_atom": 7.14, "band_gap_eV": 4.98, "least_direct_gap_eV": 5.11, "magnetic_order": "none"}, "structure": {"cell": {"a": 4.379, "b": 6.898, "c": 8.967, "beta": 90.7}, "sites": [["Hf", "4e", 0.0011, 0.1123, 0.1708], ["B", "4e", 0.4643, 0.0869, 0.6664], ["B", "4e", 0.4729, 0.7291, 0.5763], ["O", "4e", 0.2132, 0.5903, 0.8206], ["O", "4e", 0.2316, 0.5969, 0.532], ["O", "4e", 0.3038, 0.1553, 0.8082], ["O", "4e", 0.3293, 0.6049, 0.1505], ["O", "4e", 0.3467, 0.2218, 0.5548]], "relaxed_in": "r²SCAN", "starting_structure": "a calculated one from the Materials Project", "before_relaxation": {"space_group": "P2_1/c", "cell": {"a": 4.373, "b": 6.889, "c": 8.959, "beta": 90.62}, "sites": [["Hf", "4e", 0.0008, 0.1119, 0.1705], ["B", "4e", 0.464, 0.0869, 0.6668], ["B", "4e", 0.4731, 0.7287, 0.5762], ["O", "4e", 0.2123, 0.5904, 0.8201], ["O", "4e", 0.2306, 0.5965, 0.5317], ["O", "4e", 0.3034, 0.155, 0.8086], ["O", "4e", 0.329, 0.6052, 0.1508], ["O", "4e", 0.3464, 0.2224, 0.5553]]}}, "notes_on_the_results": {"notes": ["Relaxed HfB₂O₅: space group P2_1/c, 32 atoms in the primitive cell, 8.46 Å³ per atom, 6.87 g/cm³", "Neighbours: Hf has 8 O at 2.08 to 2.41 Å [2 more O at 3.25 to 3.32 Å]. B1 and B2 have 4 O at 1.42 to 1.53 Å. O1 and O2 have 1 B at 1.42 to 1.45 Å and 2 Hf at 2.08 to 2.26 Å. O3 has 2 B at 1.50 and 1.53 Å (112° apart) and 2 Hf at 2.29 and 2.41 Å. O4 and O5 have 2 B at 1.46 to 1.47 Å (121 to 125° apart) and 1 Hf at 2.17 Å. The shortest Hf–Hf distance is 3.43 Å.", "Formation energy: −3.042 eV per atom, from hcp Hf (space group P6_3/mmc), α-rhombohedral B (space group R-3m) and O₂ molecules.", "Magnetism: no moments survive from a start with parallel spins.", "Band gap (r²SCAN): 4.98 eV, indirect, from the zone-boundary point k = (0.5, 0, 0) to Γ. The least direct gap is 5.11 eV, at a point near k = (0.03, 0.21, −0.11). Here k is in the reciprocal axes of the conventional cell."]}, "run_times": {"this_calculation": ["The learned potential PET-MAD, first guess at the structure, which DFT may not use (32 atoms): 17 s on 4 vCPUs (Intel Xeon).", "VASP, r²SCAN single point (32 atoms, 24 k-points, spin-polarised, light settings): 8.1 min on 4 vCPUs (AMD EPYC).", "VASP, r²SCAN single point (32 atoms, 72 k-points): 3.8 min on 16 vCPUs (AMD EPYC).", "The learned potential PET-OMat, finite-difference Hessian to precondition DFT's relaxation (32 atoms): 13 s on 4 vCPUs (AMD EPYC).", "VASP, r²SCAN relaxation (32 atoms, 24 k-points, 2 steps): 3.4 min on 16 vCPUs (AMD EPYC).", "VASP, r²SCAN single point with band energies (32 atoms, 36 k-points, bands at 147 k-points): 12 min on 16 vCPUs (AMD EPYC).", "Together these used 5.6 vCPU-hours."]}}